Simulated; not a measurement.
{"formula": "Y4O(NO3)(OH)9", "space_group": "P2_1", "property": "large polarons", "method": {"name": "r²SCAN, by Fröhlich's model and Feynman's solution of it, from the band masses, the Born charges and the vibrations at Γ", "program": "dft", "known_error": "In our tests on six simple semiconductors and halides, the electrons' coupling lay within 20% of the value that follows from measurements in five (listed by Devreese, arXiv:cond-mat/0004497) and was half of it in CuCl (whose measured phonon we took from memory), and holes, edges of d or f bands and compounds of Pb, Bi or Po weren't tested."}, "notes": ["Masses are in electron masses, at the polar phonons' energy from each band edge, and α is the Fröhlich coupling. The model leaves out short-range forces, which can trap a carrier whatever its α.", "Here k is in the reciprocal vectors of the cell that is given.", "The remaining notes are on the crystal's structure and ground state.", "The gap in r²SCAN is typically 20 to 30% too narrow, by our tests."], "structure": {"cell": {"a": 3.623, "b": 16.411, "c": 9.362, "beta": 101.37}, "sites": [["N", "2a", 0.1955, 0.0006, 0.2542], ["H", "2a", 0.0199, 0.4784, 0.0657], ["H", "2a", 0.0708, 0.1593, 0.1454], ["H", "2a", 0.0871, 0.8501, 0.1667], ["H", "2a", 0.2945, 0.548, 0.5135], ["H", "2a", 0.3169, 0.3582, 0.5963], ["H", "2a", 0.2755, 0.9095, 0.5248], ["H", "2a", 0.36, 0.6868, 0.7045], ["H", "2a", 0.4786, 0.893, 0.9458], ["H", "2a", 0.6354, 0.0596, 0.0452], ["Y", "2a", 0.1325, 0.3297, 0.273], ["Y", "2a", 0.2069, 0.722, 0.4003], ["Y", "2a", 0.368, 0.0399, 0.7328], ["Y", "2a", 0.4704, 0.2272, 0.9466], ["O", "2a", 0.0502, 0.2135, 0.1034], ["O", "2a", 0.0224, 0.9624, 0.1449], ["O", "2a", 0.1202, 0.0733, 0.2736], ["O", "2a", 0.0811, 0.47, 0.1699], ["O", "2a", 0.0939, 0.791, 0.175], ["O", "2a", 0.2116, 0.5764, 0.422], ["O", "2a", 0.259, 0.3105, 0.5355], ["O", "2a", 0.3275, 0.7367, 0.6497], ["O", "2a", 0.3174, 0.9104, 0.6294], ["O", "2a", 0.351, 0.1753, 0.7194], ["O", "2a", 0.443, 0.9649, 0.3454], ["O", "2a", 0.4967, 0.0899, 0.964], ["O", "2a", 0.4547, 0.8399, 0.9019]], "relaxed_in": "r²SCAN", "starting_structure": "a calculated one from the Materials Project"}, "values": {"electron_frohlich_coupling": null, "electron_polaron_binding_meV": null, "electron_polaron_mass_m_e": null, "hole_frohlich_coupling": 9.98, "hole_polaron_binding_meV": null, "hole_polaron_mass_m_e": null, "mean_longitudinal_polar_phonon_meV": 57}, "ground_state": {"method": "r²SCAN", "program": "dft", "energy_above_hull_meV_per_atom": 0, "magnetic_order": "none"}, "notes_on_the_results": {"notes": ["ε∞ is 2.92 and ε₀ is 8.38, and 1/ε∞ − 1/ε₀, as a mean over directions, is 0.222. The longitudinal polar modes that screen most lie between 23 and 96 meV. One mean stands for them only roughly.", "Electrons, at the zone-boundary point k = (0.5, 0, −0.5): by our interpolation, one of their bands is flat, or curves the other way, in some direction, so no mass is given, and the model isn't applied.", "Holes, at the zone-boundary point k = (0, 0, 0.5): the conductivity mass is 11, and α uses ⟨√m⟩² = 7.6. Summed over the polar modes, α is 9.98, and with a mean phonon of 57 meV the length √(ħ/2mω) is 3.0 Å. The polaron is bound by 763 meV, and its mass is 1600. With the band's anisotropy, the coupling adds to the polaron's mass, to first order, as α = 11.83 would in a round band. By direction and band, the masses run from about 3.6 to 22 or more, so one mass stands for them only roughly. The polaron's binding and mass count as no value, since so strongly coupled a carrier may well trap itself and hop, which a large polaron's model doesn't describe. Many carriers would lie further from the edge than the band was followed, so the conductivity mass and the polaron's mass are rough.", "Each band within 0.12 eV of an edge is calculated out to 0.4 Å⁻¹ from it, and interpolated smoothly between the calculated directions. The conductivity mass is from the carriers' mean squared speed in those bands, by Boltzmann's weights. Their kT is set to two fifths of the phonons' energy, so that a parabolic band's current would be carried at that energy.", "For the coupling and the range of masses, a band is taken as a parabola in each direction, which understates α and the polaron's mass where it flattens further out. Where it doesn't reach the phonons' energy, the parabola is fitted where it comes nearest to that, and is rough. In the coupling, a split-off band counts by its Boltzmann factor at 300 K, or is left out if it's over 0.04 eV away and flat in some direction. A polaron's mass is the conductivity mass times the factor that Feynman's whole solution gives for the ellipsoid that best fits its band."]}, "run_times": {"this_property": ["r²SCAN DFPT Γ-point phonons, permittivity and Born charges with their ground state (54 atoms, 20 k-points, further k-points of its own for the field's response): 13 min on 16 vCPUs (Intel Xeon).", "r²SCAN single point with band energies, 2 runs (54 atoms, 20 k-points, bands at 105 k-points): 94 s to 2.0 min each on 16 vCPUs (Intel Xeon).", "Together these used 4.5 vCPU-hours."]}}